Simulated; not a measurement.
{"subject": "a clean grain boundary", "material": "Al (fcc)", "boundary": "Σ57 (445)[1-10] symmetric tilt boundary", "method": "Plane-wave PAW DFT in our DFT code, at 0 K, without vibrations or spin–orbit coupling. The cell is a periodic bicrystal of 130 atoms, with two equivalent boundaries about 17 Å apart. r²SCAN relaxed its atoms (to 0.01 eV/Å, from a shaken start in place of the program's test for saddles) and its third vector, with the other two held at r²SCAN's bulk lattice. The boundary's energy is the bicrystal's excess over the perfect crystal, on the same k-points in the plane. The work of separation is the energy to part one boundary into two faces in the same repeat, so it has no plastic work and no larger reconstruction. The faces are as the cut leaves them, and may keep part of the boundary. r²SCAN relaxed the faces on a coarser mesh, and their energy is on the bicrystal's. The values in PBEsol and RPBE are single points on r²SCAN's structures, scaled evenly to each method's own bulk volume. The bicrystal's mesh has 168 k-points, a Gaussian smearing of 0.15 eV is extrapolated to none, and the smooth cutoff's middle is 450 eV in r²SCAN, 450 eV in PBEsol and 450 eV in RPBE. The search for lower electronic states was on for these energies.", "search": "Potentials only proposed the structures. 1,405 trials, many with annealing, varied the grains' slide and the boundary's number of atoms, in one coincidence cell alone. Most ran on the learned potential NEP89, and the learned potential PET-MAD ranked the best. The first two searches, which were independent, ended on the same energy. r²SCAN relaxed 3 candidates, and this is the lowest that ended soundly, or the simplest within 0.003 J/m² plus 0.7% of it. The cut is the weakest that the potential found among 89 flat and wavy ones, with the two weakest compared in r²SCAN.", "lab_check": "This sort missed its lab check, of clean boundaries in metals. The median of three of our higher-energy boundaries stood for a polycrystal. The energies were measured hot, and ours are at 0 K. Works of separation are unchecked.", "our_tests": "These are of samples from all our crystals. Of 62 boundaries searched again, about three times as long and from other seeds, 4 fell by 3 to 5% in energy and no other by over 1%. In 30, grains 1.7 times as thick changed the energy by 1.3% on average (at most 6.5%), and the excess volume by 0.03 Å (10% of its mean). Relaxing 13 again, with no symmetry and the program's own tolerances and test for saddles, left 12 within 0.5%, while one grain of the other transformed. On six, VASP's r²SCAN was within 3% of our DFT code's in the work of separation, and in the energy within 4%, or 0.003 J/m² for a twin of 0.02.", "geometry": {"relation": "The upper grain is the lower one turned by 180° about the boundary's normal.", "disorientation_deg": 61.1, "lower_grain's_directions": {"x": "[1-10]", "y": "[55-8]"}, "r²SCAN_lattice_constants_A": [3.995, 3.995, 3.995], "in_series": ["symmetric tilt about [1-10], at 97.0° (the tilt angle, which is 0° on (001))"]}, "boundary_energy_J_m2": {"r²SCAN": 0.458, "PBEsol": 0.385, "RPBE": 0.344}, "work_of_separation_J_m2": {"r²SCAN": 1.5, "PBEsol": 1.64, "RPBE": 1.22}, "agreement": "The methods agree on the sign of the boundary's energy, and span 25% of r²SCAN's value. The methods agree on the sign of the work of separation, and span 28% of r²SCAN's value.", "r²SCAN_plain_faces": {"about": "r²SCAN relaxed the perfect crystal's slab, 14 Å thick or more and in its smallest repeat, at the flat cut on this plane that the potential found weakest. Where the grains' planes differ, it's the mean of their two slabs. The work to those faces is the work of that cleaving less the boundary's energy.", "work_of_cleaving_the_perfect_crystal_J_m2": 1.96, "work_of_separation_to_those_faces_J_m2": 1.5}, "r²SCAN_form": {"about": "A bond joins atoms within 3.41 Å. An atom is disturbed if its nearest shells, of twelve or more atoms, lie, as a root mean square, over a tenth of the shortest bond from their places in either grain. A hole's radius is the distance from its middle to the nearest nucleus. Counts are for one boundary.", "excess_volume_A3_per_A2": 0.26, "repeat_in_coincidence_cells": 1, "repeat's_area_A2": 60.2, "the_boundary's_plane_is": "a glide plane", "disturbed_atoms_per_nm2": 23.2, "net_bonds_missing_per_nm2": 6.6, "bonds_cut_in_separation_per_nm2": 39.8, "shortest_distances_A": {"bicrystal": {"Al–Al": 2.66}, "bulk": {"Al–Al": 2.82}}, "roomiest_hole's_radius_A": {"bicrystal": 2.29, "bulk": 2.0}}, "r²SCAN_sites": {"about": "The 12 most disturbed of the boundary's unlike sites, and then the bulk's.", "columns": ["element", "height_over_the_boundary_A", "in_each_repeat", "bonds", "shortest_bond_A", "mean_bond_A", "voronoi_volume_A3"], "rows": [["Al", 1.48, 2, 11, 2.67, 2.79, 16.0], ["Al", 1.8, 2, 12, 2.77, 2.9, 17.2], ["Al", 0.55, 2, 10, 2.66, 2.74, 16.1], ["Al", 2.38, 2, 11, 2.66, 2.86, 17.4], ["Al", 1.7, 2, 12, 2.72, 2.82, 15.9], ["Al", 1.74, 2, 12, 2.8, 2.85, 16.3], ["Al", 0.69, 2, 12, 2.82, 2.97, 18.6], ["Al", 0.63, 2, 12, 2.82, 2.86, 16.5], ["Al", 0.59, 2, 12, 2.79, 2.82, 15.9], ["Al", 3.41, 2, 12, 2.68, 2.86, 16.4], ["Al", 2.79, 2, 12, 2.71, 2.81, 15.6], ["Al", 3.04, 2, 12, 2.76, 2.85, 16.4], ["Al", "bulk", null, 12, 2.82, 2.82, 15.9]]}, "r²SCAN_other_forms": [{"repeat_in_coincidence_cells": 1, "boundary_energy_J_m2": 0.508, "excess_volume_A3_per_A2": 0.26}, {"repeat_in_coincidence_cells": 1, "boundary_energy_J_m2": 0.514, "excess_volume_A3_per_A2": 0.29}], "r²SCAN_structure": {"about": "The relaxed bicrystal, in Cartesian Å. One boundary lies at z = 17.45, and the other at about 0.", "cell": [[2.825, 0.0, 0.0], [0.0, 21.326, 0.0], [0.0, 0.0, 34.902]], "atoms": ["Al 2.12 8.50 0.55", "Al 0.71 6.08 0.59", "Al 2.12 3.63 0.63", "Al 0.71 1.16 0.69", "Al 2.12 20.17 1.48", "Al 0.71 17.64 1.70", "Al 2.12 15.19 1.74", "Al 0.71 12.75 1.80", "Al 2.12 10.44 2.38", "Al 0.71 7.93 2.79", "Al 2.12 5.47 2.91", "Al 0.71 3.04 3.04", "Al 2.12 0.70 3.41", "Al 0.71 19.56 3.79", "Al 2.12 17.10 4.02", "Al 0.71 14.67 4.14", "Al 2.12 12.29 4.41", "Al 0.71 9.85 4.77", "Al 2.12 7.37 5.09", "Al 0.71 4.93 5.27", "Al 2.12 2.53 5.52", "Al 0.71 0.11 5.83", "Al 2.12 18.99 6.13", "Al 0.71 16.54 6.36", "Al 2.12 14.13 6.56", "Al 0.71 11.71 6.83", "Al 2.12 9.27 7.14", "Al 0.71 6.82 7.42", "Al 2.12 4.39 7.66", "Al 0.71 1.97 7.93", "Al 2.12 20.86 8.22", "Al 0.71 18.42 8.49", "Al 2.12 15.99 8.73", "Al 0.71 13.57 8.96", "Al 2.12 11.13 9.23", "Al 0.71 8.70 9.52", "Al 2.12 6.27 9.79", "Al 0.71 3.84 10.03", "Al 2.12 1.40 10.31", "Al 0.71 20.28 10.62", "Al 2.12 17.86 10.89", "Al 0.71 15.45 11.09", "Al 2.12 13.00 11.33", "Al 0.71 10.55 11.62", "Al 2.12 8.13 11.93", "Al 0.71 5.74 12.18", "Al 2.12 3.29 12.36", "Al 0.71 0.82 12.68", "Al 2.12 19.70 13.04", "Al 0.71 17.32 13.31", "Al 2.12 14.89 13.43", "Al 0.71 12.43 13.66", "Al 2.12 9.96 14.04", "Al 0.71 7.62 14.42", "Al 2.12 5.19 14.54", "Al 0.71 2.74 14.66", "Al 2.12 0.22 15.07", "Al 0.71 19.24 15.65", "Al 2.12 16.80 15.71", "Al 0.71 14.35 15.75", "Al 2.12 11.82 15.97", "Al 0.71 9.50 16.76", "Al 2.12 7.03 16.82", "Al 0.71 4.58 16.86", "Al 2.12 2.16 16.90", "Al 0.71 12.82 18.00", "Al 2.12 15.25 18.04", "Al 0.71 17.70 18.08", "Al 2.12 20.17 18.15", "Al 0.71 1.15 18.93", "Al 2.12 3.69 19.16", "Al 0.71 6.14 19.19", "Al 2.12 8.58 19.25", "Al 0.71 10.89 19.83", "Al 2.12 13.40 20.24", "Al 0.71 15.85 20.37", "Al 2.12 18.28 20.49", "Al 0.71 20.63 20.86", "Al 2.12 1.77 21.24", "Al 0.71 4.23 21.47", "Al 2.12 6.66 21.59", "Al 0.71 9.04 21.87", "Al 2.12 11.48 22.22", "Al 0.71 13.96 22.54", "Al 2.12 16.40 22.72", "Al 0.71 18.80 22.97", "Al 2.12 21.22 23.28", "Al 0.71 2.34 23.58", "Al 2.12 4.78 23.81", "Al 0.71 7.20 24.02", "Al 2.12 9.62 24.29", "Al 0.71 12.06 24.59", "Al 2.12 14.51 24.88", "Al 0.71 16.93 25.11", "Al 2.12 19.36 25.38", "Al 0.71 0.47 25.67", "Al 2.12 2.90 25.94", "Al 0.71 5.33 26.18", "Al 2.12 7.76 26.41", "Al 0.71 10.20 26.69", "Al 2.12 12.63 26.98", "Al 0.71 15.06 27.24", "Al 2.12 17.48 27.48", "Al 0.71 19.93 27.76", "Al 2.12 1.04 28.07", "Al 0.71 3.47 28.34", "Al 2.12 5.88 28.55", "Al 0.71 8.32 28.78", "Al 2.12 10.77 29.07", "Al 0.71 13.19 29.38", "Al 2.12 15.59 29.63", "Al 0.71 18.03 29.82", "Al 2.12 20.51 30.13", "Al 0.71 1.63 30.49", "Al 2.12 4.01 30.76", "Al 0.71 6.44 30.88", "Al 2.12 8.89 31.12", "Al 0.71 11.36 31.49", "Al 2.12 13.71 31.87", "Al 0.71 16.13 31.99", "Al 2.12 18.59 32.11", "Al 0.71 21.10 32.52", "Al 2.12 2.09 33.10", "Al 0.71 4.52 33.16", "Al 2.12 6.97 33.20", "Al 0.71 9.51 33.42", "Al 2.12 11.82 34.21", "Al 0.71 14.29 34.27", "Al 2.12 16.74 34.31", "Al 0.71 19.17 34.35"]}, "run_times": ["search for the boundary's low forms, on the learned potential NEP89 (in LAMMPS) and the learned potential PET-MAD, 2 runs: 518 s each on 16 vCPUs (AMD EPYC, Intel Xeon).", "r²SCAN relaxation of the bulk, in our DFT code (1 atoms): 8 s on 16 vCPUs (AMD EPYC).", "r²SCAN relaxation of one form of the boundary, with single points of it and of the perfect crystal, in our DFT code, 3 runs (130 to 138 atoms): 117 to 284 s each on 32 vCPUs (AMD EPYC, Intel Xeon).", "r²SCAN single points of the bicrystal and the perfect crystal, in our DFT code, 3 runs (69 to 138 atoms): 217 to 1,221 s each on 32 vCPUs (AMD EPYC, Intel Xeon).", "search for the weakest cut, on the learned potential PET-MAD (130 atoms): 103 s on 16 vCPUs (AMD EPYC).", "r²SCAN relaxation and single point of the cleaved cell, in our DFT code, 2 runs (130 atoms): 220 to 255 s each on 32 vCPUs (AMD EPYC).", "PBEsol relaxation of the bulk, in our DFT code (1 atoms): 8 s on 16 vCPUs (AMD EPYC).", "PBEsol single points of the bicrystal and the perfect crystal, in our DFT code (130 atoms): 179 s on 32 vCPUs (Intel Xeon).", "PBEsol single point of the cleaved cell, in our DFT code (130 atoms): 139 s on 32 vCPUs (AMD EPYC).", "RPBE relaxation of the bulk, in our DFT code (1 atoms): 9 s on 16 vCPUs (AMD EPYC).", "RPBE single points of the bicrystal and the perfect crystal, in our DFT code (130 atoms): 295 s on 32 vCPUs (Intel Xeon).", "RPBE single point of the cleaved cell, in our DFT code (130 atoms): 263 s on 32 vCPUs (Intel Xeon).", "search for the perfect crystal's weakest flat cut, on the learned potential PET-MAD (53 atoms): 26 s on 8 vCPUs (AMD EPYC).", "r²SCAN relaxation and single point of the cleaved cell, in our DFT code (53 atoms): 143 s on 16 vCPUs (Intel Xeon 6975P-C)."]}